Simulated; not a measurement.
{"property": "capture of carriers at a defect's level", "host": "tetragonal SrTiO₃", "formula": "SrTiO3", "space_group": "I4/mcm", "defect": "a vacancy of Sr", "symbol": "v_Sr", "level": "(-1/-2)", "series": ["Capture at the levels of v_Sr in tetragonal SrTiO₃", "Capture at the (-1/-2) level of v_Sr in tetragonal SrTiO₃, alone and with a neighbouring defect", "Capture at the (-1/-2) level of defects on a site of Sr in tetragonal SrTiO₃", "Capture at the (-1/-2) level of a vacancy on a cation's site, in several hosts"], "method": "Every value is calculated by DFT, and not measured, in our plane-wave PAW DFT code. Each is under its method's name: the screened hybrid HSE06; DD-r²SCAN, which is r²SCAN with a share of 1/ε∞ = 0.177 of unscreened exact exchange; the middle-range hybrid HISS; or plain r²SCAN, whose gap is too narrow. The cell has 130 sites, on r²SCAN's lattice, with one mean-value k-point and smooth cutoffs centred on 510 eV (HSE06 and HISS) and 540 eV (DD-r²SCAN and r²SCAN). Each charge's start came from a search of many sites, shapes and spins in r²SCAN and HSE06, on an earlier build. HSE06 relaxed those starts. To find two states that a downhill path joins, one charge's structure is then given the other charge and relaxed. Each method relaxed both states at those spins, and followed each along the line through the minima, with closed shells kept unpolarised. Lower electronic states were searched for at both minima's structures, and not at the other points. The points take a looser SCF tolerance than the default, which moved a test's energy by under 0.2 meV. Where the carrier leaves its orbital on the defect, the difference of the two curves is extended as a straight line. Levels have Kumagai and Oba's correction (Phys. Rev. B 89, 195205), and count from that method's own band edges. The ions beyond the cell are added, as a second vibration that a point charge displaces, to the relaxation energies, Huang–Rhys factors, light, barriers and cross-sections. Cross-sections follow Alkauskas, Yan and Van de Walle (Phys. Rev. B 90, 075202), on each method's anharmonic curves. All take HSE06's electron–phonon coupling with the bands within 26 meV of the edge, uncorrected for the cell's charge, and a point charge's Sommerfeld factor at HSE06's harmonic mean mass. That analysis is by our own code. There is no spin–orbit coupling, dispersion term, vibrational entropy or narrowing of the gap by vibrations.", "lab_check": {"result": "This kind missed most of the marks that were set before it was compared with measurements. Only its levels passed. The figures are HSE06's, mostly for Si, Ge and GaN, and no gate oxide or silicon nitride was checked.", "levels": "Passed in HSE06 and DD-r²SCAN, and missed in the other two. 55 of 57 were found, and missed by 0.13 eV on average (10% of the gap), and by up to 0.67. DD-r²SCAN's missed by 0.13, HISS's by 0.18 and r²SCAN's by 0.28. Differences within a host missed by 0.14 eV, which is 90% of their mean size, though those over 0.2 eV had the right sign in 93% of pairs. The only three in oxides (Ga₂O₃ and ZnO) were all about 0.4 eV too shallow (34 to 71% of their depth). HSE06's gaps of GaN and AlN are 8% too narrow, and the other hybrids' 5 to 16% too wide. Oxides' gaps may be further off.", "relaxation_energies": "Missed. 20 were too large by 0.17 eV on average (53% of the measured mean), as an offset and not a factor, and the other hybrids' were larger still. In GaN about 0.07 eV of that comes from how the measured ones are defined. Changes within a host were good to 28%, and those over 0.1 eV had the right sign in 96% of pairs. Ten phonon energies were 37% too low, largely as they leave out the ions beyond the cell.", "light": "Missed. All 16 energies were too low, by 0.45 eV on average (17%; DD-r²SCAN's missed by 12% and HISS's by 11%) and by up to 1.3 in ZnO, though changes over 0.2 eV within a host all had the right sign. Ten widths in GaN were within 11% on average, but their order was unreliable.", "cross_sections": "Missed badly. 30 of 44 got a value. The 16 that release under three times their relaxation energy were off by a median factor of 10, and by up to 10⁵. The other 14 were off by a median factor of about 6,000, and by up to 10¹⁰ or more, nearly all too low, as were all 7 at attractive centres.", "barriers": "Missed. The cross-sections' own had a value for only 11, which missed by 0.02 eV on average, or as much as their size. Of the 16 classical barriers on the curves, 8 were under 0.1 eV, and the rest were 0.12 to 2.3 eV. So a high barrier or a small cross-section here doesn't show that the real capture is slow."}, "known_error": "A random sample, of 69 levels of 25 defects, was repeated in HSE06 in a cell about twice as large, at one k-point. In gaps over 2 eV the levels moved by 0.3% of the gap on average, the relaxation energies by 1.5% of their mean and the barriers by 5% of theirs. In narrower gaps those were 1.3%, 7% and 27%, the last mostly in a few cases. Cross-sections typically moved under twofold, but at worst by over 10⁵ (in Ge). By the later, fuller set of those repeats, about one in nine distances between the minima, and one in seven Huang–Rhys factors, moved by 10% or more. Searching 26 crossings in all coordinates changed their barriers by about 20% of their mean, and lowered 5 by over 0.1 eV. In a small cell, VASP's HSE06 repeated 172 sums of the two relaxation energies to 0.3% of their mean in the wider gaps, and to 0.5% in the narrower. In one more it ended in another electronic state, and was 55% higher. A barrier that rests on an extended curve is rough. Searching 61 defects again, with three times the random moves, found a lower state at 7 of their 183 stable charges (4%).", "definitions": "Q is the mass-weighted distance along the straight line from the higher charge's minimum (x = 0) to the lower's (x = 1). A charge's relaxation energy is its energy at the other's structure above its own minimum. Its phonon energy is from the cell's curvature along Q about that minimum, and its Huang–Rhys factor counts the phonons in its relaxation. A barrier on the curves is the least classical energy at which the two states meet, with the carrier at its band's edge. Tunnelling or a crossing off the line can make a real activation energy far lower, and a repulsive centre's field adds to it. Marcus's is (released − λ)²/4λ, for the mean relaxation energy λ, where the two are within twofold. A capture is inverted if it releases more than the final charge's relaxation energy. Light's energies are vertical ones, between the level and that band's edge. They're given where they lie in the gap and both charges keep the carrier on the defect, and don't show that it glows. A width is at half height, for a Gaussian. It takes one vibration along the line for all those in the cell, and so is narrower than they would give wherever soft and stiff ones both take part. A cross-section is for direct capture by many phonons alone, into one final structure, and is the coefficient over √(3kT/m), with the density-of-states mass. It leaves out capture through excited or hydrogen-like states, other vibrations, Auger capture and light, so a real one can be far larger. The carrier is taken to be in its band, though many oxides trap holes by themselves. A host's atom between the sites, with an empty site beside it, has sometimes just swung aside by about 1 Å, with its bonds whole. A small v is a vacancy.", "notes_with_values_in_HSE06_unless_they_name_another_method": ["This host has a very soft polar vibration, so its values depend more than most on the cell and the lattice.", "Some of these results are doubtful; see the notes after them."], "band_gap_eV": {"HSE06": 3.35, "DD-r²SCAN": 3.75, "HISS": 4.06, "r²SCAN": 2.3}, "level_above_valence_band_eV": {"HSE06": 0.28, "DD-r²SCAN": 0.54, "HISS": 0.78}, "distance_between_the_minima_u½Å": {"HSE06": 5.2, "DD-r²SCAN": 4.58, "HISS": 3.98}, "longest_move_of_an_atom_Å": {"HSE06": 0.26, "DD-r²SCAN": 0.26, "HISS": 0.25}, "part_of_each_relaxation_energy_from_ions_beyond_the_cell_eV": 0.31, "states": [{"charge": -1, "net_spin_μB": 1, "structure_in_HSE06": "A 12-fold site of Sr is empty.", "relaxation_is_a_rough_one_from_an_extended_curve_in": "HSE06, DD-r²SCAN and HISS", "relaxation_energy_eV": {"HSE06": 1.11, "DD-r²SCAN": 1.2, "HISS": 1.46}, "phonon_energy_meV": {"HSE06": 19, "DD-r²SCAN": 22, "HISS": 28}, "Huang_Rhys_factor": {"HSE06": 46.0, "DD-r²SCAN": 44.0, "HISS": 45.0}}, {"charge": -2, "net_spin_μB": 0, "structure_in_HSE06": "A 12-fold site of Sr is empty.", "relaxation_energy_eV": {"HSE06": 1.4, "DD-r²SCAN": 1.42, "HISS": 1.59}, "phonon_energy_meV": {"HSE06": 21, "DD-r²SCAN": 23, "HISS": 28}, "Huang_Rhys_factor": {"HSE06": 56.0, "DD-r²SCAN": 51.0, "HISS": 49.0}}], "electron_capture": {"reaction": "v_Sr(-1) + e⁻ → v_Sr(-2)", "centre": "repulsive", "energy_released_eV": {"HSE06": 3.07, "DD-r²SCAN": 3.21, "HISS": 3.28}, "Marcus's_barrier_eV": {"HSE06": 0.66, "DD-r²SCAN": 0.69, "HISS": 0.51}, "emitted_light_eV": {"HSE06": 1.67, "DD-r²SCAN": 1.8, "HISS": 1.69}, "its_width_at_0_K_eV": {"HSE06": 0.5, "DD-r²SCAN": 0.52, "HISS": 0.56}, "direct_multiphonon_cross_section_at_300_K_cm²": {"HSE06": 1.3e-22, "DD-r²SCAN": 2.6e-23, "HISS": 2.7e-22}, "its_range_among_the_hybrids_in_decades": 1.0, "in_HSE06": {"coupling_eV_per_u½Å": 0.01, "coupling_taken_at": "v_Sr(-1)", "Sommerfeld_factor_at_300_K": 0.83, "coefficient_at_300_K_cm³_per_s": 1.5e-15, "cross_section_cm²": {"150 K": 8.2e-24, "450 K": 1.3e-21}, "its_activation_energy_near_300_K_eV": 0.13}}, "hole_capture": {"reaction": "v_Sr(-2) + h⁺ → v_Sr(-1)", "centre": "attractive", "energy_released_eV": {"HSE06": 0.28, "DD-r²SCAN": 0.54, "HISS": 0.78}, "barrier_rests_on_an_extended_curve_in": "HSE06, DD-r²SCAN and HISS", "Marcus's_barrier_eV": {"HSE06": 0.19, "DD-r²SCAN": 0.11, "HISS": 0.09}, "absorbed_light_that_frees_the_carrier_eV": {"HSE06": 1.68, "DD-r²SCAN": 1.96, "HISS": 2.37}, "doubts_on_the_cross_section": "An attractive centre often captures much faster through its hydrogen-like states.", "direct_multiphonon_cross_section_at_300_K_cm²": {"HSE06": 2.7e-17, "DD-r²SCAN": 4.4e-16, "HISS": 4.4e-16}, "its_range_among_the_hybrids_in_decades": 1.2, "in_HSE06": {"coupling_eV_per_u½Å": 0.014, "coupling_taken_at": "v_Sr(-1)", "Sommerfeld_factor_at_300_K": 1.7, "coefficient_at_300_K_cm³_per_s": 1.8e-10, "cross_section_cm²": {"150 K": 7.7e-19, "450 K": 1.2e-16}, "its_activation_energy_near_300_K_eV": 0.11}}, "agreement_between_methods": {"the_level_lies": {"in the gap's lower half": "HSE06, DD-r²SCAN and HISS"}, "the_lower_barrier_on_the_curves_is": {"the hole's": "HSE06, DD-r²SCAN and HISS"}, "the_electron's_capture_is": {"inverted": "HSE06, DD-r²SCAN and HISS"}, "the_hole's_capture_is": {"not inverted": "HSE06, DD-r²SCAN and HISS"}, "range_of_λ_among_the_hybrids_as_percent_of_its_mean": 20}, "atoms_in_HSE06": {"orbital_that_takes_the_carrier": "By Löwdin's projections at x = 0.5 and one k-point, which can make like atoms differ, it has 55% on O1 (mostly p) and 6% on O14 (mostly p), and 6% on the half of the atoms that is furthest from the defect.", "bonds_and_near_distances_that_change_most_Å_from_-1_to_-2": ["O1–O6 3.798 → 4.141", "O1–Sr2 3.035 → 2.738", "O1–O5 4.697 → 4.971", "O1–O4 4.699 → 4.973", "Sr3–O14 2.924 → 2.661", "Ti3–O15 1.842 → 2.090", "Ti3–O1 2.081 → 1.841", "O13–Sr1 2.876 → 2.656", "O17–Sr3 2.657 → 2.876"], "shortest_distances_between_a_vacancy's_neighbours_Å": ["O–O 2.80 → 2.84 (2.77 in the perfect crystal)", "O–O 2.79 → 2.85 (2.76 in the perfect crystal)", "O–O 2.79 → 2.86 (2.76 in the perfect crystal)", "O–O 2.82 → 2.83 (2.76 in the perfect crystal)", "O–O 2.83 → 2.83 (2.76 in the perfect crystal)", "O–O 2.80 → 2.87 (2.77 in the perfect crystal)"], "columns": "atom | place at x = 0, in Å from the defect's middle | move to x = 1, in Å | moments at x = 0 and 1, in μB | Bader charges likewise", "nearest_atoms": ["O1 | -1.29 1.27 1.80 | -0.18 0.14 0.13 | 0.79 0.00 | -0.85 -1.30", "O2 | -1.43 1.41 -1.96 | 0.05 -0.08 -0.03 | 0.00 0.00 | -1.31 -1.30", "O3 | 2.82 -0.09 -0.03 | -0.04 0.03 0.01 | 0.00 0.00 | -1.29 -1.30", "O4 | 1.41 1.34 -2.04 | 0.05 0.05 -0.04 | 0.00 0.00 | -1.31 -1.32", "O5 | 0.05 -2.84 -0.03 | 0.03 -0.05 0.00 | 0.00 0.00 | -1.30 -1.31", "O6 | 1.38 -1.42 2.05 | 0.07 -0.10 -0.01 | 0.00 0.00 | -1.31 -1.32", "O7 | -1.36 -1.43 -2.05 | -0.08 -0.08 0.07 | 0.00 0.00 | -1.31 -1.32", "O8 | 1.49 1.43 1.97 | -0.10 -0.11 0.08 | 0.02 0.00 | -1.30 -1.30", "O9 | 0.09 2.87 -0.03 | 0.00 -0.07 0.00 | 0.01 0.00 | -1.29 -1.29", "O10 | -2.87 -0.12 -0.03 | -0.03 0.06 0.00 | 0.01 0.00 | -1.30 -1.31", "O11 | -1.45 -1.51 1.99 | 0.07 0.07 -0.04 | 0.02 0.00 | -1.30 -1.30", "O12 | 1.46 -1.49 -2.10 | -0.08 0.05 0.01 | 0.00 0.00 | -1.32 -1.32", "Ti1 | 2.69 -0.01 -1.86 | 0.02 0.02 0.00 | 0.00 0.00 | 2.40 2.40", "Ti2 | -0.01 -2.69 -1.87 | 0.02 0.01 -0.01 | 0.00 0.00 | 2.40 2.40", "Ti3 | -2.85 -0.09 2.00 | 0.15 0.14 -0.02 | -0.01 0.00 | 2.39 2.40", "O13 | -1.44 3.98 1.94 | 0.11 0.15 -0.07 | 0.04 0.00 | -1.34 -1.36", "O14 | -4.00 1.40 1.92 | -0.19 -0.15 0.06 | 0.04 0.00 | -1.34 -1.36", "O15 | -4.19 -1.36 2.04 | 0.08 -0.15 -0.06 | 0.00 0.00 | -1.33 -1.34", "Sr1 | 0.01 5.55 0.00 | -0.01 -0.03 0.03 | 0.00 0.00 | 1.63 1.63", "Sr2 | -2.79 2.77 3.98 | 0.04 -0.02 -0.03 | 0.01 0.00 | 1.63 1.63", "O16 | -4.06 -4.13 1.91 | -0.13 -0.13 0.09 | 0.00 0.00 | -1.35 -1.36", "O17 | -6.84 -1.40 5.82 | -0.11 -0.11 0.08 | 0.00 0.00 | -1.36 -1.35", "Sr3 | -5.55 -0.01 3.96 | 0.06 0.01 -0.03 | 0.00 0.00 | 1.64 1.63"]}, "curves_in_HSE06": {"columns": "x | Q in u½Å | the cell's energy in eV above its own minimum, of v_Sr(-1) | of v_Sr(-2). Brackets mark a point that the curve leaves out, as one charge's electrons are changing their state there or before it, and a dash one that wasn't obtained.", "points": ["-1.18 | -6.11 | 2.639 | 5.826", "-0.92 | -4.76 | 1.437 | 4.232", "-0.65 | -3.36 | 0.637 | 2.977", "-0.39 | -2.02 | 0.206 | 2.073", "0.00 | 0.00 | 0.000 | 1.088", "0.25 | 1.30 | 0.063 | 0.636", "0.50 | 2.60 | 0.211 | 0.300", "0.75 | 3.90 | (0.344) | 0.081", "1.00 | 5.20 | (0.338) | 0.000", "1.34 | 6.95 | (0.537) | 0.177", "1.61 | 8.36 | – | 0.632", "1.88 | 9.74 | – | 1.430", "2.14 | 11.11 | – | 2.629"]}, "host_crystal": {"primitive_cell_Å": ["-5.5178 0.0000 0.0000", "0.0000 -5.5178 0.0000", "2.7589 2.7589 3.9129"], "supercell_matrix": [[-2, 1, 0], [-1, -1, 1], [2, 1, 3]], "nearest_image_Å": 12.3, "means_over_directions_in_r²SCAN": {"optical_permittivity": 5.65, "static_permittivity": 335.0, "mean_longitudinal_optical_phonon_meV": 91}, "masses_of_one_band_and_valley_in_HSE06": {"electron": {"density_of_states": 1.0, "harmonic_mean": 0.59}, "hole": {"density_of_states": 3.2, "harmonic_mean": 1.2}}}, "notes_on_the_results": {"notes_with_values_in_HSE06_unless_they_name_another_method": ["v_Sr(-1) is never the lowest charge (a negative U), by at least 0.29 eV: 0 and -2 are equal at 0.57 eV from the valence band's edge.", "In r²SCAN a carrier spread over the cell on relaxing, so there are no values.", "With no defect, this host traps two holes in HSE06 as an O–O bond, and this level is little deeper than that, if at all. ", "In the search for starts, HSE06's perfect cell of this host gained energy by distorting, and a defect's two charges may take unequal parts of that gain."]}, "run_times": ["HSE06 relaxation and search for lower electronic states in our DFT code, 3 runs (129 atoms): 22 to 34 s each on one H100.", "HSE06 in our DFT code: both charges' relaxations, the points of both curves, and the searches for lower electronic states (129 atoms): 176 s on one H100.", "HSE06 relaxation of the perfect supercell, and band edges in the primitive cell, in our DFT code (130 atoms): 22 s on one H100.", "HSE06 electron–phonon couplings with the band edges in our DFT code (129 atoms): 84 s on one H100.", "DD-r²SCAN in our DFT code: both charges' relaxations, the points of both curves, and the searches for lower electronic states (129 atoms): 216 s on one H100.", "DD-r²SCAN relaxation of the perfect supercell, and band edges in the primitive cell, in our DFT code (130 atoms): 32 s on one H100.", "HISS in our DFT code: both charges' relaxations, the points of both curves, and the searches for lower electronic states (129 atoms): 243 s on one H100.", "HISS relaxation of the perfect supercell, and band edges in the primitive cell, in our DFT code (130 atoms): 38 s on one H100.", "r²SCAN in our DFT code: both charges' relaxations, the points of both curves, and the searches for lower electronic states (129 atoms): 700 s on 32 vCPUs (AMD EPYC 9755).", "r²SCAN relaxation of the perfect supercell, and band edges in the primitive cell, in our DFT code (130 atoms): 18 s on 32 vCPUs (Intel Xeon)."]}